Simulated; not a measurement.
{"material": "amorphous SiO₂/largely crystalline HfO₂ with an oxide layer of Nd", "family": "dipole layers between amorphous silica and largely crystalline hafnia", "design": {"dopant": "Nd", "codopant": null, "share": 50}, "added_cations_1e14_per_cm2": {"Nd": 7.26}, "method": "Learned potentials made this structure. NEP89 quenched the two films, and PET-MAD relaxed them, and then, with every mass set to 25 u, melted the middle of the stack at 5000 K, held it at 3200 K for 4.5 ps, cooled it to 1400 K in 9 ps and then to 100 K, and relaxed it. r²SCAN in our DFT code at 500 eV (PAW, Γ point, dipole correction) then relaxed it for up to 12 steps, towards 0.12 eV/Å. Atoms tagged 0 stayed where the potentials put them, and those tagged 2 moved as one body. The undoped stacks' and crystalline oxides' values were calculated beforehand in our DFT code, with the same PAW files. A threshold shift is the vacuum step of a blank, which is the same stack with a layer of HfO₂, less this stack's. The learned potential is poor for open 4f shells, so it melted La in place of Nd, and only the DFT relaxation tells the two apart. There Nd is trivalent, with its 4f electrons held in the core, so their levels are left out of the gap.", "check_against_measurements": "This method missed its check: for six elements, differences between mean shifts were 0.32 V off, where 0.25 was allowed and predicting no change gives 0.44. That supports a large change's direction, and not its size. The other quantities are unchecked. No measured shift was compared for Nd.", "limits": "There is no silicon channel, gate metal or fixed charge, and the layer was put at the interface by hand. The potentials have no explicit long-range electrostatics. PET-MAD's energies favour large dipoles more than r²SCAN's do, so it probably exaggerates differences between layers. The slab's free faces can set its gap. The melt's height is fixed by an assumed volume for each oxide, which the added thickness mostly repeats.", "note": "This is one small glass. Its step scatters from glass to glass by 0.6 to 1.2 V, depending on the layer, so only the mean of many is a prediction. A state's shares are as our DFT code divides it among the atoms, and another division would give other shares.", "caution": "Some of these results are doubtful; see the notes after them.", "zero_of_the_shifts": "The blank only adds HfO₂ to HfO₂, which should shift nothing, yet its vacuum step lies 0.26 ± 0.05 V from that of the stack with no layer, for an unknown cause. So the zero of these shifts is unsure by about that much, and those from the blank were mostly more negative than the measured ones.", "threshold_shift_of_all_cells_V": {"mean": -0.508, "standard_error": 0.069, "cells": 127, "mean_from_the_stack_with_no_layer": -0.242}, "r2SCAN": {"vacuum_step_hafnia_less_silica_eV": -1.703, "slab_gap_eV": 4.115, "highest_filled_state_shares": {"O": 0.95, "Si": 0.04, "Hf": 0.0, "Nd": 0.01}, "lowest_empty_state_shares": {"O": 0.54, "Si": 0.02, "Hf": 0.35, "Nd": 0.09}, "threshold_shift_V": -0.683, "largest_force_left_eV_per_angstrom": 0.08, "dopants": {"Nd": {"effective_coordination_number": 5.5, "oxygen_bond_angstrom": 2.404, "share_of_its_oxygens_on_Si": 0.59, "share_of_its_oxygens_on_Hf": 0.5}}, "Si_O_Si_bridges": 39, "oxygens_on_one_Si": 18, "O_O_bonds": 0}, "structure_from_the_learned_potentials": {"cell_angstrom": [10.5, 10.5, 30.0], "elements": "O Si Si Si O O O Si O O O Si Si O Si O Si Si Si O Si O O Si O O O Si Si O O O O O Si O O Si O O Si O O O O Si O O Si O O O O Si O Si O O O Si Si O O Si O O O O O O O O Hf O O Hf O O O O Hf O O Hf Hf O Hf O O O Hf O Hf O O O O O Hf O Hf O O O Hf O O Hf O O Hf Hf O O Hf O O O O Hf Hf O O O O Hf O Hf O O Hf O O O Hf O O O Hf O Hf O O Hf Nd Nd O Nd Nd Nd O O O O Nd O O O Nd Nd O O O O", "tags": "11100011111001000110111001011001110001011000001100101011000001110010000121212211121221122211111221212111221211112122221122111122221211222222112111111111111111111111", "positions_angstrom": [[1.92, 3.807, 11.606], [0.608, 6.708, 13.244], [6.449, 7.301, 9.388], [1.159, 3.825, 6.22], [6.919, 7.622, 6.235], [6.469, 1.469, 6.457], [10.253, 4.177, 10.19], [0.331, 4.049, 11.708], [0.621, 7.958, 12.124], [7.44, 2.52, 10.645], [4.415, 10.002, 11.562], [8.874, 3.632, 6.545], [10.361, 4.846, 8.72], [6.544, 5.254, 12.913], [3.841, 4.795, 6.023], [1.033, 4.197, 7.806], [7.846, 0.888, 7.134], [7.049, 1.062, 10.115], [4.094, 0.368, 10.135], [4.77, 3.497, 5.624], [6.955, 6.648, 12.218], [10.098, 0.543, 10.765], [7.115, 0.96, 16.297], [8.081, 8.376, 7.119], [1.217, 0.791, 8.456], [5.572, 7.588, 12.566], [1.856, 8.238, 7.637], [7.446, 0.572, 14.77], [0.594, 10.417, 9.72], [8.982, 2.022, 6.838], [10.392, 9.069, 9.089], [4.236, 3.217, 12.653], [5.377, 8.288, 10.058], [7.277, 10.413, 11.22], [2.26, 1.358, 7.354], [3.602, 4.779, 7.622], [3.718, 9.927, 8.847], [1.994, 8.827, 11.951], [2.317, 4.683, 5.431], [8.237, 7.42, 12.701], [3.354, 3.136, 11.315], [7.567, 8.204, 8.678], [1.594, 2.268, 6.205], [10.159, 4.002, 5.593], [4.715, 6.122, 5.702], [6.066, 3.047, 6.508], [3.194, 7.765, 11.579], [5.446, 1.112, 9.763], [0.318, 7.854, 8.113], [0.245, 6.421, 8.886], [1.835, 9.792, 10.659], [8.157, 9.908, 6.578], [2.296, 9.555, 13.376], [4.162, 3.597, 8.565], [10.369, 7.322, 14.547], [4.682, 8.382, 11.473], [7.372, 3.883, 5.983], [3.384, 2.216, 8.166], [7.768, 0.681, 8.72], [3.17, 9.232, 7.47], [5.41, 7.195, 6.712], [4.04, 3.963, 10.11], [6.992, 6.371, 10.584], [5.52, 5.485, 19.715], [5.585, 6.609, 8.227], [2.811, 0.039, 6.577], [3.174, 1.55, 10.887], [9.612, 7.793, 6.992], [8.996, 4.578, 7.868], [4.389, 8.449, 6.78], [5.712, 3.369, 8.079], [6.397, 1.442, 13.857], [4.25, 0.05, 24.14], [6.076, 5.53, 18.197], [5.722, 0.051, 22.756], [2.928, 0.069, 20.277], [2.957, 8.808, 24.513], [8.242, 7.049, 22.561], [2.076, 8.834, 20.941], [7.05, 8.756, 20.878], [0.399, 1.686, 18.632], [8.245, 3.55, 22.562], [9.432, 0.256, 18.89], [4.25, 3.551, 24.143], [6.834, 5.303, 23.047], [9.646, 8.812, 20.573], [2.569, 7.02, 20.265], [5.717, 7.052, 22.753], [0.151, 1.8, 24.564], [0.15, 8.802, 24.566], [5.425, 0.022, 17.359], [8.731, 3.564, 15.076], [8.536, 3.829, 20.471], [4.203, 1.707, 20.547], [1.98, 5.203, 20.836], [2.996, 0.052, 22.555], [5.398, 8.799, 24.568], [6.229, 8.707, 17.011], [9.502, 3.55, 24.144], [5.126, 2.129, 17.692], [1.583, 5.305, 23.041], [1.702, 1.705, 20.898], [8.808, 7.678, 18.391], [2.143, 2.961, 18.611], [1.587, 1.803, 23.04], [0.466, 7.054, 22.75], [7.379, 3.426, 18.868], [6.837, 1.801, 23.048], [6.582, 6.234, 15.677], [10.016, 2.809, 19.927], [5.373, 6.968, 16.975], [0.043, 8.893, 18.64], [5.722, 3.552, 22.756], [9.429, 5.55, 20.429], [1.586, 8.803, 23.039], [0.471, 0.052, 22.75], [0.148, 5.302, 24.566], [5.395, 5.302, 24.569], [0.01, 9.002, 16.649], [2.836, 3.346, 20.439], [9.5, 7.051, 24.143], [8.248, 0.045, 22.563], [6.782, 5.54, 20.764], [1.503, 10.494, 18.791], [0.299, 2.15, 16.703], [8.113, 10.414, 20.399], [2.994, 3.553, 22.559], [9.504, 0.049, 24.142], [8.208, 5.303, 24.517], [8.211, 1.803, 24.518], [10.303, 2.378, 14.739], [2.954, 5.307, 24.512], [6.642, 0.377, 19.049], [4.118, 9.982, 18.797], [6.835, 8.801, 23.046], [2.99, 7.06, 22.557], [0.469, 3.553, 22.751], [2.958, 1.804, 24.512], [4.247, 7.053, 24.141], [5.398, 1.801, 24.569], [8.429, 7.244, 20.348], [7.336, 1.841, 20.988], [8.208, 8.8, 24.519], [5.881, 2.183, 19.547], [8.462, 7.889, 15.855], [3.033, 2.551, 16.508], [10.096, 2.979, 12.661], [1.914, 8.357, 15.544], [3.875, 0.974, 13.607], [4.307, 5.468, 13.954], [1.522, 7.484, 18.669], [7.496, 9.492, 14.465], [4.727, 4.088, 19.928], [4.641, 3.958, 15.577], [7.594, 3.176, 12.684], [3.996, 0.33, 15.867], [3.727, 6.973, 15.947], [0.003, 5.449, 12.465], [8.992, 9.615, 12.29], [6.844, 3.66, 16.502], [9.011, 0.936, 14.226], [1.87, 2.197, 14.467], [4.46, 6.731, 19.691], [2.107, 6.463, 13.803]]}, "structure_after_r2SCAN": {"cell_angstrom": [10.5, 10.5, 30.0], "elements": "O Si Si Si O O O Si O O O Si Si O Si O Si Si Si O Si O O Si O O O Si Si O O O O O Si O O Si O O Si O O O O Si O O Si O O O O Si O Si O O O Si Si O O Si O O O O O O O O Hf O O Hf O O O O Hf O O Hf Hf O Hf O O O Hf O Hf O O O O O Hf O Hf O O O Hf O O Hf O O Hf Hf O O Hf O O O O Hf Hf O O O O Hf O Hf O O Hf O O O Hf O O O Hf O Hf O O Hf Nd Nd O Nd Nd Nd O O O O Nd O O O Nd Nd O O O O", "tags": "11100011111001000110111001011001110001011000001100101011000001110010000121212211121221122211111221212111221211112122221122111122221211222222112111111111111111111111", "positions_angstrom": [[1.855, 3.79, 11.546], [0.57, 6.698, 13.18], [6.44, 7.317, 9.387], [1.159, 3.825, 6.22], [6.919, 7.622, 6.235], [6.469, 1.469, 6.457], [10.199, 4.141, 10.154], [0.277, 4.052, 11.658], [0.556, 8.015, 12.129], [7.475, 2.391, 10.743], [4.386, 10.001, 11.575], [8.874, 3.632, 6.545], [10.361, 4.846, 8.72], [6.472, 5.232, 12.861], [3.841, 4.795, 6.023], [1.033, 4.197, 7.806], [7.846, 0.888, 7.134], [7.049, 0.984, 10.132], [4.086, 0.366, 10.135], [4.77, 3.497, 5.624], [6.914, 6.656, 12.24], [10.09, 0.512, 10.8], [7.035, 1.024, 16.164], [8.081, 8.376, 7.119], [1.217, 0.791, 8.456], [5.502, 7.558, 12.562], [1.856, 8.238, 7.637], [7.38, 0.605, 14.647], [0.576, 10.423, 9.72], [8.982, 2.022, 6.838], [10.392, 9.069, 9.089], [4.142, 3.268, 12.665], [5.331, 8.267, 10.049], [7.235, 10.231, 11.135], [2.26, 1.358, 7.354], [3.602, 4.779, 7.622], [3.718, 9.927, 8.847], [1.959, 8.842, 11.932], [2.317, 4.683, 5.431], [8.174, 7.41, 12.819], [3.308, 3.155, 11.301], [7.567, 8.204, 8.678], [1.594, 2.268, 6.205], [10.159, 4.002, 5.593], [4.715, 6.122, 5.702], [6.066, 3.047, 6.508], [3.143, 7.774, 11.542], [5.446, 1.097, 9.78], [0.318, 7.854, 8.113], [0.245, 6.421, 8.886], [1.834, 9.819, 10.652], [8.157, 9.908, 6.578], [2.272, 9.548, 13.37], [4.162, 3.597, 8.565], [10.349, 7.224, 14.528], [4.639, 8.379, 11.46], [7.372, 3.883, 5.983], [3.384, 2.216, 8.166], [7.768, 0.681, 8.72], [3.17, 9.232, 7.47], [5.41, 7.195, 6.712], [4.024, 3.974, 10.108], [7.02, 6.432, 10.605], [5.438, 5.518, 19.539], [5.585, 6.609, 8.227], [2.811, 0.039, 6.577], [3.178, 1.557, 10.899], [9.612, 7.793, 6.992], [8.996, 4.578, 7.868], [4.389, 8.449, 6.78], [5.712, 3.369, 8.079], [6.32, 1.453, 13.723], [4.18, 0.096, 23.964], [6.025, 5.543, 18.039], [5.652, 0.097, 22.579], [2.861, 0.099, 20.107], [2.887, 8.854, 24.336], [8.172, 7.096, 22.385], [1.999, 8.868, 20.766], [6.978, 8.803, 20.701], [0.36, 1.739, 18.516], [8.175, 3.596, 22.386], [9.38, 0.311, 18.738], [4.18, 3.597, 23.967], [6.764, 5.35, 22.87], [9.575, 8.828, 20.368], [2.49, 7.072, 20.06], [5.647, 7.098, 22.577], [0.081, 1.846, 24.387], [0.08, 8.848, 24.389], [5.369, 0.045, 17.202], [8.616, 3.506, 15.018], [8.444, 3.866, 20.293], [4.115, 1.754, 20.409], [1.917, 5.263, 20.653], [2.926, 0.098, 22.378], [5.328, 8.846, 24.392], [6.192, 8.744, 16.832], [9.432, 3.596, 23.967], [5.04, 2.147, 17.553], [1.513, 5.351, 22.865], [1.613, 1.748, 20.705], [8.722, 7.704, 18.176], [2.1, 3.008, 18.44], [1.517, 1.849, 22.864], [0.396, 7.1, 22.574], [7.288, 3.438, 18.699], [6.767, 1.847, 22.872], [6.548, 6.234, 15.552], [9.942, 2.878, 19.778], [5.348, 7.007, 16.827], [-0.039, 8.951, 18.423], [5.652, 3.598, 22.58], [9.325, 5.593, 20.24], [1.516, 8.849, 22.862], [0.401, 0.098, 22.573], [0.078, 5.348, 24.389], [5.325, 5.348, 24.393], [-0.085, 9.061, 16.454], [2.762, 3.398, 20.265], [9.43, 7.098, 23.966], [8.178, 0.091, 22.386], [6.684, 5.585, 20.6], [1.448, 10.527, 18.623], [0.275, 2.186, 16.592], [8.041, 10.46, 20.218], [2.924, 3.599, 22.382], [9.435, 0.095, 23.966], [8.138, 5.35, 24.34], [8.141, 1.849, 24.341], [10.241, 2.378, 14.656], [2.884, 5.353, 24.336], [6.579, 0.408, 18.892], [4.075, 10.002, 18.662], [6.765, 8.847, 22.87], [2.92, 7.107, 22.38], [0.399, 3.6, 22.574], [2.888, 1.85, 24.335], [4.177, 7.099, 23.965], [5.328, 1.847, 24.392], [8.344, 7.29, 20.142], [7.261, 1.888, 20.821], [8.138, 8.847, 24.343], [5.788, 2.2, 19.398], [8.394, 7.88, 15.669], [2.967, 2.526, 16.374], [10.014, 3.036, 12.639], [1.842, 8.292, 15.41], [3.799, 0.999, 13.509], [4.277, 5.485, 13.897], [1.464, 7.539, 18.452], [7.466, 9.522, 14.372], [4.649, 4.127, 19.775], [4.53, 3.989, 15.522], [7.561, 3.202, 12.722], [3.933, 0.388, 15.74], [3.715, 7.019, 15.796], [-0.04, 5.486, 12.348], [8.937, 9.604, 12.28], [6.706, 3.666, 16.42], [8.935, 0.962, 14.069], [1.821, 2.152, 14.355], [4.38, 6.766, 19.484], [2.08, 6.452, 13.71]]}, "notes_on_the_results": {"known_limit": "Where our DFT code holds a lanthanide's 4f shell in the core, it uses pslibrary's PAW files with an added f projector. That projector was set by agreement with VASP, so a repeat in VASP isn't wholly independent. "}, "run_times": ["melt and quench of 2 cells with the learned potential PET-MAD, 64 runs (164 atoms): 2,869 to 5,592 s each on 4 vCPUs (AMD EPYC, Intel Xeon).", "r²SCAN relaxation in our DFT code, 127 runs (164 atoms): 146 to 1,504 s each on 16 vCPUs (AMD EPYC, Intel Xeon).", "HSE06 single point in our DFT code, 4 runs (164 atoms): 504 to 680 s each on 16 vCPUs (AMD EPYC, Intel Xeon)."]}